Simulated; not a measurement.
{"formula": "Ag2BeSnSe4", "space_group": "I-42m", "property": "spin–orbit splittings at the band edges", "method": {"name": "r²SCAN with spin–orbit coupling", "program": "dft", "known_error": "In our tests on 11 semiconductors with no atom heavier than tellurium, r²SCAN's split-off energies were typically 5% under the measured ones (in Carrier and Wei, arXiv:cond-mat/0403409), while its gaps are usually too narrow, and its spin splittings have had only one test against measurement (Sakano et al., arXiv:1205.3005)."}, "notes": ["The bands, and so the gap, were made self-consistent with spin–orbit coupling, with no atom moved.", "Coordinates of k are in the reciprocal axes of the conventional cell.", "The remaining notes are on the crystal's structure and ground state.", "The ground state's two gaps alone don't show whether spin–orbit coupling has inverted the bands.", "r²SCAN+rVV10 puts Cu's and Ag's filled d levels too high, so such a compound's gap is typically 0.6 to 1.1 eV too narrow, and can close."], "caution": "Some of these results are doubtful; see the notes after them.", "structure": {"cell": {"a": 5.52, "c": 12.643}, "sites": [["Ag", "4d", 0, 0.5, 0.25], ["Be", "2a", 0, 0, 0], ["Sn", "2b", 0, 0, 0.5], ["Se", "8i", 0.2254, 0.2254, 0.1116]], "relaxed_in": "r²SCAN+rVV10", "starting_structure": "a calculated one, made by putting other elements into a structure from the Materials Project or the Crystallography Open Database and relaxing it with the learned potential PET-OMat"}, "values": {"r²SCAN_gap_without_the_coupling_eV": 0.19, "r²SCAN_gap_with_the_coupling_eV": 0.12, "valence_top_at": "near k = (0.01, 0, 0)", "conduction_bottom_at": "near k = (0.01, 0, 0)", "valence_spin_splitting_meV": 13, "valence_spin_splitting_coefficient_α_eV_Å": 1.0, "conduction_spin_splitting_meV": 14, "conduction_spin_splitting_coefficient_α_eV_Å": 1.1}, "ground_state": {"method": "r²SCAN+rVV10", "program": "dft", "energy_above_hull_meV_per_atom": 54, "magnetic_order": "none"}, "notes_on_the_results": {"notes": ["In so narrow a gap the coupling may have inverted the bands, which this calculation doesn't check.", "r²SCAN's gap with the coupling, 0.12 eV, is well under HSE06's with spin–orbit coupling, 0.63, which can make the spin splittings many times too large.", "Without the coupling, neither edge is a threefold level that lies clear of the other bands, so no split-off energy is given.", "Spins at the valence edge: the band's two branches lie 13 meV apart. The edge lies 0.007 Å⁻¹ from Γ, where time reversal makes them meet, and 4.1 meV higher than the band there. Near Γ they part by 2αk, with a linear coefficient α of 1.02 eV Å across [0 0 1] and next to nothing along it. The two branches carry next to no spin. What they have is about 3% of a full spin, and its share on one axis, 50%, doesn't count.", "Spins at the conduction edge: the band's two branches lie 14 meV apart. The edge lies 0.007 Å⁻¹ from Γ, where time reversal makes them meet, and 3.3 meV lower than the band there. Near Γ they part by 2αk, with a linear coefficient α of 1.13 eV Å across [0 0 1] and next to nothing along it. The spins turn the opposite way to k as k goes round the point, in Dresselhaus's pattern. Their component along any one axis makes up at most 50% of their squared length, with each direction of k weighted by its splitting squared. By the same measure, Rashba's pattern makes up 0%."]}, "run_times": {"this_property": ["r²SCAN single point, 2 runs (8 atoms): 7 s (75 k-points) and 14 s (200 k-points) on 4 vCPUs (AMD EPYC).", "r²SCAN single point with band energies, 3 runs (8 atoms, 147 k-points): from 9 s (bands at 3 k-points) to 18 s (bands at 70 k-points) on 4 vCPUs (AMD EPYC), summing to 37 s.", "r²SCAN+SOC single point with band energies (8 atoms, 75 k-points, with a search for the band edges over many further k-points): 16 s on 16 vCPUs (AMD EPYC).", "Together these used 8.1 vCPU-minutes."]}}